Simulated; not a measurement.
{"formula": "LaGdOs2P2O2", "space_group": "P4mm", "property": "altermagnetism and spin splitting", "method": {"name": "r²SCAN", "program": "dft", "known_error": "Its classing of a given order agreed with a second analysis for all 137 antiferromagnets in our tests, so it is as sure as the calculated order and structure."}, "notes": ["These values belong to the calculated collinear order, which may well not be the real one, and another order would have others.", "In the calculated order, spins are opposed in all of the Gd–Gd pairs at 4.02 Å and in none at 5.69 Å. The real crystal's pattern can be another.", "The values leave out spin–orbit coupling.", "The remaining notes are on the crystal's structure and ground state.", "r²SCAN can choose the wrong magnetic order in a metal."], "caution": "The crystal's structure or ground state is in some doubt; see the notes after the results.", "structure": {"cell": {"a": 4.024, "c": 8.277}, "sites": [["La", "1a", 0, 0, 0], ["Gd", "1b", 0.5, 0.5, 0.2822], ["Os", "2c", 0.5, 0, 0.6351], ["P", "1a", 0, 0, 0.4931], ["P", "1b", 0.5, 0.5, 0.7802], ["O", "2c", 0.5, 0, 0.1514]], "relaxed_in": "r²SCAN", "starting_structure": "a calculated one from the Open Quantum Materials Database"}, "values": {"is_altermagnet": false, "largest_spin_moment_within_a_sphere_μB": 6.85}, "ground_state": {"method": "r²SCAN", "program": "dft", "energy_above_hull_meV_per_atom": 3, "magnetic_order": "antiferromagnetic", "kind_of_order_is_decided_in_this_method": false}, "notes_on_the_results": {"notes": ["It isn't an altermagnet, since a translation takes one spin's atoms to the other's, which makes the two spins' bands the same at every k-point. None of the orders that were searched is one.", "The remaining notes are on the crystal's structure and ground state.", "The magnetic order is undecided, since the lowest states are too close to rank with confidence.", "The ground state's bands, in r²SCAN, touch or overlap only slightly, and that functional can close a real gap."]}}